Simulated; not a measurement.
{"formula": "BaSr6Mg2", "space_group": "P4/mmm", "property": "magnetic ground state among collinear orders", "method": {"name": "r²SCAN", "program": "dft", "known_error": "On metals with no moment on V to Ni or in an f shell in our tests, it told rightly whether a magnet has a net moment or is an antiferromagnet in 4 of 7, gave moments to 7 of 18 that have no magnetic order, and made weak magnets' moments several times too large. Its competing phases and elements may have used any of our builds. Put on one zero, their energies agreed within 0.13 meV per atom in nine of ten, but about one magnetic run in fifty ended in another state."}, "notes": ["The moments are spins alone, and a site's is that within a sphere whose radius is about 0.4 of its atom's shortest bond."], "caution": "Some of these results are doubtful; see the notes after them.", "structure": {"cell": {"a": 5.807, "c": 13.726}, "sites": [["Ba", "1a", 0, 0, 0], ["Sr", "1b", 0, 0, 0.5], ["Sr", "1d", 0.5, 0.5, 0.5], ["Sr", "4i", 0, 0.5, 0.2646], ["Mg", "2h", 0.5, 0.5, 0.107]], "relaxed_in": "r²SCAN", "starting_structure": "a calculated one from the Alexandria database"}, "values": {"magnetic_order": "antiferromagnetic", "kind_of_order_is_decided_in_this_method": true, "net_moment_μB_per_formula_unit": 0.0}, "ground_state": {"method": "r²SCAN", "program": "dft", "energy_above_hull_meV_per_atom": 87}, "notes_on_the_results": {"notes": ["By their coarse meshes of k-points, the list's energies can be several meV off.", "Another structure of this formula, one from Alexandria in space group C2/m, lies 44 meV per atom below the crystal.", "Spins are opposed in all of the Ba–Ba pairs at 5.81 Å and in none at 8.21 Å. The spins form alternating (111) layers, 3.9 Å apart. DFT often gives a metal weak moments that the real one lacks, so this one's may not be real.", "This is the lowest state found from seven collinear starts. The list's distances and energies, per Ba, are from rougher runs with fewer k-points, on the structure relaxed from parallel spins. With the two compared states relaxed and with the full k-points, this state lies 172 meV per Ba below parallel spins. The list leaves out the state without moments, which lies at +1.1."]}}